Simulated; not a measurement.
{"formula": "Ca2Pd3SnGe4", "space_group": "P-4m2", "property": "optical response and colour of a metal", "method": {"name": "r²SCAN", "program": "dft", "known_error": "In our tests on 21 metals, its reflectance near 633 nm missed the measured one by 4 percentage points in the median, but by 19 to 28 in copper, TiN and AuAl₂, and in an earlier test by 38 in VN."}, "notes": ["The spectrum is that of independent particles, without local fields or spin–orbit coupling. The free electrons' damping isn't calculated, but taken as 0.1 eV. The transitions between bands are smeared by 0.1 eV, and their lifetimes, which would smooth peaks and dips, are left out.", "A reflectance is a flat surface's at normal incidence, and the colour is that of its mirror reflection in daylight. They and ε are means over polarisations. The film is free-standing and has that mean ε, and the sunlight is AM1.5G. The sphere is far smaller than the wavelength, and a value for a range is a mean over photon energy. The dip is the lowest clear local minimum from 390 to 750 nm, and its place is only rough.", "The lowest plasmon is taken as the first energy at which ε₁ rises through zero with an ε₂ under 2, or under 5 if that zero is sharp. The strongest peak of energy loss can lie far higher. Over 8 eV ε₁ often grazes zero, so the plasmon can be many eV wide, and another zero could have counted. Its energy hasn't been tested against measurement."], "structure": {"cell": {"a": 4.202, "c": 11.183}, "sites": [["Ca", "2g", 0, 0.5, 0.2609], ["Pd", "1a", 0, 0, 0], ["Pd", "2g", 0, 0.5, 0.6281], ["Sn", "1b", 0.5, 0.5, 0], ["Ge", "1c", 0.5, 0.5, 0.5], ["Ge", "1d", 0, 0, 0.5], ["Ge", "2g", 0, 0.5, 0.8456]], "relaxed_in": "r²SCAN", "starting_structure": "a calculated one from the Alexandria database"}, "values": {"unscreened_plasma_energy_of_free_electrons_eV": 4.37, "least_unscreened_plasma_energy_over_polarisations_eV": 3.52, "polarisation_of_plasmon_and_onset": "across c", "lowest_plasmon_eV": 13.82, "interband_onset_eV": null, "reflectance_percent": {"450 nm": 46, "550 nm": 50, "633 nm": 57, "650 nm": 57}, "permittivity_at_633_nm": {"ε1": -4.4, "ε2": 16}, "dip_in_reflectance": {"wavelength_nm": 470, "reflectance_percent": 45}, "interband_ε2": {"0.5 eV": 71, "0.75 eV": 48, "1 eV": 25, "1.25 eV": 18, "1.5 eV": 18, "2 eV": 15, "3 eV": 12, "5 eV": 7.2}, "plasmonic_quality_−ε1/ε2_at_633_nm": 0.27, "colour_CIELAB": {"L*": 76, "a*": 5, "b*": 5, "C*": 7}, "sunlight_absorbed_by_an_opaque_piece_percent": 41, "daylight_through_a_10_nm_film_percent": 33, "width_of_hyperbolic_range_eV": 0.0, "absorption_of_a_small_sphere_in_water_um2_per_um3": {"400 to 700 nm": 19, "700 to 1350 nm": 6.7}, "mean_interband_ε2_from_800_to_2500_nm": 33}, "ground_state": {"method": "r²SCAN", "program": "dft", "energy_above_hull_meV_per_atom": 59, "magnetic_order": "none"}, "notes_on_the_results": {"notes": ["The free electrons' plasma energy is 4.37 eV (4.7 across c and 3.5 along c). The plasmon is given for light polarised across c, where the crystal conducts best. That polarisation's ε₁ first rises through zero at 2.52 eV, but with an ε₂ of 11 that is too damped to count as a plasmon. The lowest zero that is sharp, or has little loss, is the plasmon at 13.82 eV.", "For light polarised across c, the ε₂ of the transitions between bands is already over 1 at 0.3 eV, the lowest energy that is looked at, so no onset is given. A clear window, in which it stays under 1 just above the plasmon, is looked for only where the plasmon lies under 5 eV.", "At 633 nm, depending on the polarisation, it reflects 60% across c and 50% along c, a contrast of 9 points by the unrounded values.", "The absorption of a small sphere of it in water has no strong, clear peak between 0.5 and 5 eV, but rises to 60 μm² per μm³ by 5 eV. The sphere's plasmon needs ε₁ near −3.5 and a small ε₂.", "From 4.70 eV to 5.72 eV, ε₁ is negative for one polarisation and positive for another, and that is the widest of several such stretches. But to count as hyperbolic it has to be larger in size than ε₂ in both, and no such range is 0.05 eV wide. Within that stretch it comes nearest at 4.96 eV, where ε is 0.67 + 6.7i across c and −2.3 + 7.9i along c."]}, "run_times": {"this_property": ["r²SCAN single point with independent-particle optics (10 atoms, 300 k-points, 75-point k-mesh for the optics, 157 bands, k·p interpolation between the k-points): 2.2 min on 4 vCPUs (AMD EPYC)."]}}